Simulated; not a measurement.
{"formula": "CrNbS5", "space_group": "P2_1/m", "property": "one free layer's structure and bands, and the energy to peel it off the crystal", "method": {"name": "r²SCAN+rVV10", "program": "dft", "known_error": "Layers with moments or a Hubbard U are all but untested against measurement, and in our tests of r²SCAN+rVV10 on others its exfoliation energies lay within the wide scatter of measurements for three crystals and 35% under the one measurement for a fourth, and of gapless layers only graphene has been compared, whose work function it put 0.3 eV too low."}, "notes": ["The layer's values leave out spin–orbit coupling.", "The free layer keeps the order of spins that it has within the crystal, and no other was tried.", "r²SCAN can give a metal moments that the real one lacks, so the layer's may be false, and so may the bands that it has with them.", "The shortest contact between the crystal's layers is S–S.", "The layer was relaxed with about 14 Å of vacuum between its images, keeping its symmetry, and wasn't tested for distortions or unstable vibrations. Its cell is converged to about 0.3% by its stress, with any steps made between relaxations in fixed cells.", "The space group and the ground state are the bulk crystal's, as are the sizes of the errors in the later notes, though their warnings about the method hold for the layer too.", "The remaining notes are on the crystal's structure and ground state.", "Without a U, r²SCAN+rVV10 can turn an insulating sulfide or selenide with moments into a metal, as r²SCAN did GaV₄S₈ in our tests, though most such metals had no gap in HSE06 either.", "r²SCAN+rVV10 can give a metal moments that are too large, or that the real one lacks, and can choose the wrong order."], "caution": "The crystal's structure or ground state is in some doubt; see the notes after the results.", "values": {"exfoliation_energy_meV_per_Å2": 26.3, "exfoliation_energy_meV_per_atom": 63, "layer_band_gap_eV": 0.0, "layer_states_at_fermi_level_per_eV_per_atom": 0.33, "layer_work_function_eV": 5.2, "layer_magnetic_order": "ferromagnetic", "layer_net_moment_μB_per_formula_unit": 2.57, "layer_thickness_between_outermost_nuclei_Å": 7.27, "layer_strain_when_freed_percent": {"least": -0.9, "greatest": -0.3}, "layer_spacing_in_the_crystal_Å": 7.79, "shortest_contact_between_layers_Å": 3.1}, "structure": {"free_layer": {"layer_group_in_its_standard_setting": "p2_1/m11", "cell": {"a": 3.383, "b": 9.833, "gamma": 90.0}, "columns": ["element", "x", "y", "height_Å", "moment_within_its_sphere_μB"], "atoms": [["Cr", 0.75, 0.3715, -0.558, 2.52], ["Cr", 0.25, 0.6285, 0.558, 2.52], ["Nb", 0.25, 0.0535, -1.786, 0.04], ["Nb", 0.75, 0.9465, 1.786, 0.04], ["S", 0.75, 0.0768, -3.636, -0.01], ["S", 0.75, 0.8876, -2.776, 0.0], ["S", 0.25, 0.3117, -2.125, -0.11], ["S", 0.75, 0.5986, -1.096, -0.14], ["S", 0.75, 0.1292, -0.1, -0.02], ["S", 0.25, 0.8708, 0.1, -0.02], ["S", 0.25, 0.4014, 1.096, -0.14], ["S", 0.75, 0.6883, 2.125, -0.11], ["S", 0.25, 0.1124, 2.776, 0.0], ["S", 0.25, 0.9232, 3.636, -0.01]], "relaxed_in": "r²SCAN+rVV10"}, "bulk_crystal": {"cell": {"a": 8.683, "b": 3.394, "c": 9.926, "beta": 116.26}, "sites": [["Cr", "2e", 0.0752, 0.25, 0.3981], ["Nb", "2e", 0.7699, 0.25, 0.86], ["S", "2e", 0.0153, 0.25, 0.1344], ["S", "2e", 0.1365, 0.25, 0.6499], ["S", "2e", 0.3421, 0.25, 0.0162], ["S", "2e", 0.4699, 0.25, 0.2478], ["S", "2e", 0.7242, 0.25, 0.5868]], "relaxed_in": "r²SCAN+rVV10", "starting_structure": "a calculated one from the Alexandria database"}}, "ground_state": {"method": "r²SCAN+rVV10", "program": "dft", "energy_above_hull_meV_per_atom": 4, "magnetic_order": "ferromagnetic", "kind_of_order_is_decided_in_this_method": false}, "notes_on_the_results": {"notes": ["The remaining notes are on the crystal's structure and ground state.", "The magnetic order is undecided, since the lowest states are too close to rank with confidence."]}, "run_times": {"this_property": ["r²SCAN+rVV10 single point, 5 runs (14 atoms, spin-polarised): from 22 s (96 k-points, cell with vacuum) to 77 s (864 k-points) on 16 vCPUs (AMD EPYC), summing to 3.5 min.", "r²SCAN+rVV10 relaxation in a fixed cell, 4 runs (14 atoms, 96 k-points, spin-polarised, cell with vacuum): from 36 s (5 steps) to 50 s (6 steps) on 16 vCPUs (AMD EPYC), summing to 2.7 min.", "r²SCAN+rVV10 single point with band energies (14 atoms, 96 k-points, bands at 112 k-points, spin-polarised, cell with vacuum): 46 s on 16 vCPUs (AMD EPYC).", "Together these used 1.9 vCPU-hours."]}}